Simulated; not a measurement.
{"formula": "LaRh3P", "space_group": "I4mm", "property": "electric field gradients and quadrupole couplings", "method": {"name": "r²SCAN", "program": "dft", "known_error": "In our tests on 74 crystals, 83 quadrupole couplings of various elements lay typically 10% from the measured ones, and within 25% four times in five, though small ones can be far off."}, "notes": ["The gradients are for atoms at rest. Vzz is the tensor's principal value of largest size. A coupling is the size of eQVzz/h, for the isotope's tabulated quadrupole moment Q (Stone, IAEA, INDC(NDS)-0833, 2021). A site's number counts its element's sites in the structure's order."], "caution": "Some of these results are doubtful; see the notes after them.", "values": {"sites": {"La": {"Vzz_1e21_V_per_m2": 0.44, "asymmetry": 0.0, "Vzz_axis": "along c", "isotope": "139La", "quadrupole_coupling_size_MHz": 2.19, "highest_NQR_line_MHz": 0.47}, "Rh1": {"Vzz_1e21_V_per_m2": -7.3, "asymmetry": 0.0}, "Rh2": {"Vzz_1e21_V_per_m2": 4.98, "asymmetry": 0.62}, "P": {"Vzz_1e21_V_per_m2": -3.94, "asymmetry": 0.0}}}, "structure": {"cell": {"a": 4.081, "c": 10.392}, "sites": [["La", "2a", 0, 0, 0], ["Rh", "2a", 0, 0, 0.4297], ["Rh", "4b", 0, 0.5, 0.2485], ["P", "2a", 0, 0, 0.6452]], "relaxed_in": "r²SCAN", "starting_structure": "a calculated one from the Alexandria database"}, "ground_state": {"method": "r²SCAN", "program": "dft", "energy_above_hull_meV_per_atom": 0, "magnetic_order": "none"}, "notes_on_the_results": {"notes": ["At Rh1, Rh2 and P, a coarser mesh of k-points may change the gradient by up to a quarter, or by 0.04 × 10²¹ V/m² where it is small."]}, "run_times": {"this_property": ["r²SCAN single point with electric field gradients, 2 runs (5 atoms): 33 s (2,048 k-points) and 42 s (4,608 k-points) on 4 vCPUs (AMD EPYC)."]}}